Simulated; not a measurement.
{"fragment": "Cl", "formula": "Cl", "covered_by": "Cl*, 8 in the cell, or 7.8 a nm²", "face": "Ir(111)", "about": "Part of a network of reactions for the thermal atomic layer deposition of Ir on itself. The slab was cut from the crystal at rev-vdW-DF2's lattice (a = 3.859 Å), and is 11.1 Å thick, with its lowest 67% of atoms held. In rev-vdW-DF2's tests of this slab with Cl, CO and an adatom, a finer k-mesh than the energies' moved an energy of adsorption by up to 0.02 eV (1.0%), a wider cell (where the site was the same) by 0.05 eV (2.3%), and more held layers by 0.06 eV (2.9%), where the percentages are of those energies' mean size.", "method": "Plane-wave PAW DFT in our DFT code. rev-vdW-DF2 made the structures and vibrations, from starts that learned potentials proposed, and r²SCAN+rVV10, optB88-vdW and RPBE are single points on those structures. optB88-vdW is close kin to rev-vdW-DF2, so their agreement shows little. RPBE has no dispersion, so it binds large fragments too weakly, to the slab and to each other. A star marks what is adsorbed. Energies are electronic, with no zero-point energy unless they say so. PET-MAD ran with D3 dispersion. The slab is Ir96, with its lowest 64 atoms held, in a cell of 1.03 nm² by 27.5 Å, with a dipole correction. Its k-mesh is 2×2 shifted for structures and 3×3 shifted for energies, which are extrapolated from a Gaussian smearing of 0.2 eV. Each energy had a search for lower electronic states. rev-vdW-DF2's also tested for a magnet, and the other methods have spin only where it found one. In a bond or a structure the slab's atoms are marked (s) and the layer's (l), and z is from the slab's highest atom under the layer alone. Atoms count as bonded within 1.22 times the sum of their covalent radii plus 0.1 Å, and hollows of different stacking aren't told apart. Wavenumbers are with the slab held still, so by the reduced mass the stretch of a bond to one of its atoms is too low, by up to about half where that atom is much the lighter. The layer is held still too, so the stretch of a heavy atom's bond to one of its light atoms can be several times too low. The layer's copies are spectators, and whatever the equation names is added to them. Every structure has that same count, which stay whole on the slab but are arranged anew, and its energy is taken against the layer alone, as its own search arranged it, which needn't be the lowest way. What is added can squeeze the spectators into the rest of a small cell, which can cost more than on a wide face at this coverage. Only a metal atom that is added, bare or in a complex, may bond to spectators, and not if one of its ligands is their like. Any other bond to one counts as another species, and so as another step. Whether such a layer would form, or last at a process's temperature, isn't tested here.", "the_layer_alone_in_rev-vdW-DF2": {"copies_by_their_bonds": {"Cl to 1 Ir": 4, "Cl to 3 Ir": 4}}, "known_errors": ["Against 9 binding energies of H, O and small molecules on Ru, Rh and Ir, derived from measurements, the mean absolute error was 0.33 eV (29% of the mean size) in rev-vdW-DF2, 0.49 (43%) in r²SCAN+rVV10, 0.33 (29%) in optB88-vdW and 0.29 (25%) in RPBE. In rev-vdW-DF2, all of them were too strong. RPBE's error is mostly that of NH₃ and two alkanes, which it binds too weakly or not at all. In rev-vdW-DF2, 7 differences between them of over 0.2 eV (0.61 on average) were 25% off, and 100% had the right sign. So rev-vdW-DF2 missed our pass mark (0.2 eV and 25%, with differences under 50% off and 85% right in sign). Trends between faces are barely tested. No measured case had a halogen, a precursor or a large ligand, or was on Mo or a compound.", "That check is of clean faces. Among spectators only two values were checked, water's binding among O on Ru and CO's barrier to burning among O on Rh (with 0.44 of a layer, against the measured 0.5), and the mean absolute error was 0.18 eV (20% of the mean size) in rev-vdW-DF2, 0.33 (37%) in r²SCAN+rVV10, 0.18 (21%) in optB88-vdW and 0.27 (30%) in RPBE. These are too few for a pass.", "A lower arrangement may exist. A fragment that is no step's reactant has seldom had such a start.", "Of 161 random states and tops on covered faces, a search twice as long from another seed found one lower by over 0.1 eV for 29 (18%), by 1.12 eV at most, and only a higher one for 25. It found one for 1 of the 2 that had none.", "In 14 random cases with no spin in the narrower cells, VASP's r²SCAN+rVV10 gave the saddles' heights over their two ends within 0.008 eV of this program's on average (1.0% of their mean size), and 0.04 eV at worst."], "search": "The learned potential PET-MAD relaxed 56 starts, and then 32 changes to the lowest. Another learned potential relaxed the lowest again. DFT relaxed 6 of the proposed structures.", "reaction": "Cl(g) → Cl*", "its_energy_eV": {"covered": {"rev-vdW-DF2": -2.33, "r²SCAN+rVV10": -2.36, "optB88-vdW": -2.32, "RPBE": -1.54, "range": "0.82 eV, 38% of their mean size (0.04 eV without RPBE)", "signs": "agree"}, "clean": {"rev-vdW-DF2": -3.22, "r²SCAN+rVV10": -3.4, "optB88-vdW": -3.12, "RPBE": -2.56}}, "rise_from_the_clean_face_eV": {"rev-vdW-DF2": 0.9, "r²SCAN+rVV10": 1.04, "optB88-vdW": 0.8, "RPBE": 1.03, "range": "0.24 eV, 25% of their mean size (0.24 eV without RPBE)", "signs": "agree"}, "in_rev-vdW-DF2": {"bonded": "Cl to 2 Ir", "bonded_on_the_clean_face": "Cl to 3 Ir", "bonds_to_the_slab_Å": {"Cl1–Ir(s)": [2.44, 2.47]}, "bader_charge_e": -0.31, "work_function_eV": {"the_layer_alone": 6.01, "with_it": 6.03}, "wavenumbers_cm-1": "103 132 247", "to_the_nearest_spectators_Å": ["Cl1–Cl(l) 3.55", "Cl1–Cl(l) 3.69", "Cl1–Cl(l) 3.72"], "structure_Å": "Cl1 0.00 0.00 1.99; Ir(s) -0.65 -1.16 -0.06; Ir(s) 0.70 1.18 -0.07; Cl(l) -1.99 2.93 1.86; Cl(l) 3.68 -0.15 1.95; Cl(l) 1.86 3.21 2.29"}, "run_times": ["a search for a fragment's layers with the learned potential PET-MAD (112 atoms): 2,053 s on 16 vCPUs (AMD EPYC).", "anneals by molecular dynamics, and relaxations with a learned potential, and not DFT (104 atoms): 101 s on one shared H100.", "relaxations with a learned potential, and not DFT, 2 runs (104 to 105 atoms): 1 to 2 s each on one shared H100.", "rev-vdW-DF2 relaxation of a slab in our DFT code, 11 runs (104 to 105 atoms): 65 to 193 s each on 16 vCPUs (AMD EPYC, Intel Xeon).", "rev-vdW-DF2 single point on a slab in our DFT code, with a search for lower electronic states, 4 runs (104 to 105 atoms): 75 to 718 s each on 16 vCPUs (AMD EPYC, Intel Xeon).", "a search for a fragment's poses with the learned potential PET-MAD (97 atoms): 55 s on 16 vCPUs (AMD EPYC).", "a search for a fragment's poses among spectators with the learned potential PET-MAD (105 atoms): 328 s on 16 vCPUs (AMD EPYC).", "r²SCAN+rVV10 single point on a slab in our DFT code, with a search for lower electronic states, 2 runs (104 to 105 atoms): 242 to 425 s each on 16 vCPUs (AMD EPYC).", "optB88-vdW single point on a slab in our DFT code, with a search for lower electronic states, 2 runs (104 to 105 atoms): 56 to 116 s each on 16 vCPUs (AMD EPYC).", "RPBE single point on a slab in our DFT code, with a search for lower electronic states, 2 runs (104 to 105 atoms): 60 to 122 s each on 16 vCPUs (AMD EPYC).", "rev-vdW-DF2 force constants of an adsorbate by finite differences in our DFT code (105 atoms): 211 s on 16 vCPUs (AMD EPYC)."]}